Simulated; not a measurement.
{"formula": "ScHf4N4", "space_group": "I4/m", "property": "Bader charges", "method": {"name": "r²SCAN, with Bader's analysis of the density", "program": "our DFT code", "known_error": "In our tests on over 100 crystals, our DFT code's and VASP's mean charges of an element differed by 0.01 e in the median, and by about 0.3 e at most, in perchlorates, where our DFT code's match a calculation with all the electrons."}, "notes": ["A Bader charge is not an oxidation state: in a salt it's usually smaller, and in an alloy it also counts how the atoms share the space.", "Our own script averages the atoms' charges, and gives any maximum of the density on a bond between two like atoms of a non-metal or metalloid to those atoms.", "Electrons between the atoms, as in an electride, count as an atom's unless the density has a maximum there.", "The values leave out spin–orbit coupling."], "values": {"mean_charges_e": {"Sc": 1.47, "Hf": 1.66, "N": -2.03}, "mean_basin_volumes_Å3": {"Sc": 10.8, "Hf": 13.8, "N": 12.5}}, "structure": {"cell": {"a": 7.184, "c": 4.498}, "sites": [["Sc", "2a", 0, 0, 0], ["Hf", "8h", 0.1897, 0.3897, 0], ["N", "8h", 0.0994, 0.6976, 0]], "relaxed_in": "r²SCAN", "starting_structure": "a calculated one from the Alexandria database"}, "ground_state": {"method": "r²SCAN", "program": "our DFT code", "energy_above_hull_meV_per_atom": 77, "magnetic_order": "none"}, "run_times": {"this_property": ["Our DFT code, r²SCAN single point with Bader charges (9 atoms, 768 k-points): 26 s on 4 vCPUs (AMD EPYC)."]}}